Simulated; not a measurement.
{"subject": "Diffusion of one N adatom on bare RuO₂(110)", "series": ["Adatoms on bare RuO₂(110), in which the adatom changes", "N adatoms on bare faces of compounds and semiconductors, in which the substrate changes"], "substrate": "The cell has Ru₃₆O₇₂ and one adatom, in 11.25 × 11.25 Å at 112°, and is 24.3 Å high. The slab was cut from the bulk crystal, with 3 trilayers. The lowest is held at the bulk's places. Its lattice constants are r²SCAN+rVV10's. This slab's lowest state is magnetic in r²SCAN+rVV10, and more weakly so in RPBE, which wasn't checked against a measurement. In rev-vdW-DF2 the slab's moments of over 0.3 μB are all parallel. The clean slab was relaxed in each semilocal method, also from one random shake, which found nothing lower by over 0.02 eV.", "method": {"rev-vdW-DF2": "Plane-wave PAW in the DFT code, with a cutoff of 510 eV (the middle of a smooth one), 3 × 3 k-points centred on Γ, Gaussian smearing of 0.15 eV extrapolated to zero, and a dipole correction. Spin is collinear, with a free moment. Each site and saddle is converged to 0.03 eV/Å on DFT's own forces, and each saddle's DFT curvature along its path is negative or nearly zero, unless a doubt says otherwise. Forces had an SCF tolerance of 1e-6 eV an atom, which is looser than the default. Each energy had the default, and the program's search for lower electronic states. In a magnetic slab that search keeps the order of the slab's moments.", "r²SCAN+rVV10": "Converged in the same way in the same cell, with a cutoff of 570 eV. Its points began at rev-vdW-DF2's, and it had no search of its own for other sites or paths.", "RPBE": "Converged in the same way in the same cell, with a cutoff of 510 eV. Its points began at rev-vdW-DF2's, and it had no search of its own for other sites or paths.", "search": "The learned potential PET-MAD-S v1.6.0, corrected to this case's 141 rev-vdW-DF2 points, proposed the structures. From 11 unlike places it found 5 sites and traced 8 paths between sites. Exchange with the surface's atoms isn't covered. Every energy here is DFT's, but which sites a saddle joins, and the stability of each point in other directions, rest on that corrected potential.", "left_out": "The energies have no zero-point or thermal part, and no spin–orbit coupling. The cell is neutral, and the surface has no defects but those named."}, "known_errors": ["Against 87 measured barriers on flat faces, mostly of metals, r²SCAN+rVV10's median error is 26% (0.08 eV), more often too high than too low, which misses our mark of 20%. Between cases that share an adatom or a substrate and differ by over 0.1 eV, it has the right order in 169 of 186 pairs, with a mean error of 47% of the mean difference. The measurements have errors too, and those of different laboratories sometimes differ severalfold. Only 9 of them aren't on metals (Ge(001), Si(001), TiO2(110), graphene), and there the median error is 31% (0.09 eV), or 26% in PBEsol.", "Against 26 measured adsorption energies of metal atoms, nearly all on metals, r²SCAN+rVV10's median error is 26% (0.53 eV; always guessing the measured median gives 15%), and it binds too strongly in 21. That misses our mark of 10%.", "A harder search from other starts, begun on another potential, was made for 19 random cases of this sort (4 slower ones, on the less symmetric faces above all, had not ended, and may do worse). It changed 1 of 18 barriers by over 0.03 eV (+0.12 eV), and 3 more had a value in only one of the searches. Rearranged structures are only met by chance, and it met one over 0.1 eV below the usual search's lowest in 4 of those cases. In one its lowest site was 0.1 eV (3%) lower.", "Thicker or wider slabs of this sort weren't tried with an adatom."], "meanings": "An adsorption energy is from the clean slab and the free atom, and is negative where the atom binds. A barrier for hopping is the highest saddle on the lowest route that was found from the adatom's lowest site to a copy of it, less that site's energy. A structure counts as rearranged, and not as a site, if an atom of the slab has left its place, or if the adatom lies over 2 Å below where it would touch the slab from above (by covalent radii).", "doubts": ["Some of these results are doubtful; see the notes after them."], "energies_eV": {"barrier for hopping, in the easiest direction": {"rev-vdW-DF2": 1.298, "r²SCAN+rVV10": 1.689, "RPBE": 1.643}, "adsorption energy": {"rev-vdW-DF2": -4.008, "r²SCAN+rVV10": -3.7, "RPBE": -3.804}, "adsorption energy in the rearranged structure": {"rev-vdW-DF2": -4.652}}, "not_found": ["rev-vdW-DF2 has no barrier for hopping in any other direction, as it didn't converge on a saddle at the top of the path."], "agreement_between_methods": ["The barrier for hopping spans 0.391 eV among these 3 methods, or 25% of their mean size.", "The adsorption energy spans 0.308 eV among these 3 methods, or 8% of their mean size.", "They agree on the sign of each energy that more than one of them gives."], "rates_per_second": {"about": "At 25, 100, 250 and 400 °C, for crossing one copy of that saddle from the site that its barrier counts from, by transition-state theory with no tunnelling or recrossing. Every method takes rev-vdW-DF2's prefactors, which treat the adatom alone, on a held slab, as a quantum harmonic oscillator. The prefactors haven't been checked against measurements, and an error of 0.1 eV in a barrier changes a rate 49-fold at 25 °C and 5.6-fold at 400 °C.", "hopping, in the easiest direction": {"prefactor": "6.8e12, 6.2e12, 5.6e12, 5.4e12 (from vibrations of 5.7, 7.0 and 30.0 THz at the site, and 10.6 and 22.7 THz across the saddle)", "rev-vdW-DF2": "7.7e-10, 1.8e-5, 1.8e0, 1.0e3", "r²SCAN+rVV10": "1.9e-16, 9.5e-11, 3.0e-4, 1.2e0", "RPBE": "1.1e-15, 4.0e-10, 8.4e-4, 2.7e0", "fastest_over_slowest": "4.1e6, 1.9e5, 5.8e3, 8.5e2"}}, "routes_in_rev-vdW-DF2": {"barrier for hopping, in the easiest direction": "The route runs along the [001] rows. On the corrected potential the route has 2 moves, of 1.7 and 1.7 Å, and advances by (2.6, -1.7) Å."}, "sites_and_saddles_in_rev-vdW-DF2": {"lowest site": {"nearest_neighbours_A": "1 Ru at 1.62", "height_over_the_clean_slab's_outermost_atom_A": 0.81, "most_displaced_atom_of_the_slab": "Ru, by 0.52 Å", "adatom's_Bader_charge_e": -0.37, "adatom's_Hirshfeld_moment_muB_along_the_top_layer's": 0.01, "change_in_the_work_function_eV": 0.2, "atoms_around_the_adatom_A": "N 0.00 0.00 0.00; Ru 0.00 0.00 -1.62; O -0.61 1.88 -1.99; O -1.97 -0.13 -1.99; O 1.97 0.13 -1.99; O 0.61 -1.89 -1.99; O 1.79 2.64 -0.82; O -1.79 -2.64 -0.82; Ru -2.55 1.73 -2.18; Ru 2.55 -1.73 -2.18; O 0.00 0.00 -3.98; Ru 0.50 3.49 -1.92; Ru 3.06 1.75 -1.92; Ru -3.06 -1.76 -1.92; Ru -0.50 -3.50 -1.92"}, "saddle of the hop in the easiest direction": {"energy_over_the_lowest_site_eV": 1.298, "nearest_neighbours_A": "1 Ru at 1.73", "height_over_the_clean_slab's_outermost_atom_A": 0.18, "most_displaced_atom_of_the_slab": "O, by 0.56 Å", "adatom's_Bader_charge_e": -0.54, "adatom's_Hirshfeld_moment_muB_along_the_top_layer's": 0.01, "change_in_the_work_function_eV": 0.28, "adatom's_rough_share_of_the_motion_along_the_path": 0.7, "atoms_around_the_adatom_A": "N 0.00 0.00 0.00; Ru -0.94 0.63 -1.31; Ru 1.30 -0.88 -1.42; O -0.60 -1.29 -1.88; O 0.98 1.03 -1.88; O -2.97 0.58 -1.25; O -1.64 2.55 -1.25; O -2.85 -1.91 -0.19; O 0.72 3.35 -0.19; Ru -1.62 -2.80 -1.33; Ru 2.00 2.54 -1.33; O -0.33 -3.58 -0.20; O 3.21 1.63 -0.20; O -1.10 0.75 -3.37; O 2.01 -2.79 -1.27; O 3.33 -0.83 -1.27; O 1.48 -1.00 -3.39"}, "other site 1": {"energy_over_the_lowest_site_eV": 1.261, "nearest_neighbours_A": "2 Ru at 1.86", "height_over_the_clean_slab's_outermost_atom_A": 0.13, "most_displaced_atom_of_the_slab": "O, by 0.60 Å", "adatom's_Bader_charge_e": -0.57, "adatom's_Hirshfeld_moment_muB_along_the_top_layer's": 0.01, "change_in_the_work_function_eV": 0.3, "atoms_around_the_adatom_A": "N 0.00 0.00 0.00; Ru 1.09 -0.74 -1.31; Ru -1.10 0.74 -1.31; O -0.80 -1.17 -1.85; O 0.79 1.17 -1.85; O 1.81 -2.66 -1.20; O 3.14 -0.70 -1.20; O -1.82 2.66 -1.20; O -3.15 0.70 -1.20; Ru 1.81 2.68 -1.28; Ru -1.82 -2.67 -1.28; O 3.03 1.77 -0.14; O -0.53 -3.47 -0.14; O 0.52 3.47 -0.14; O -3.03 -1.77 -0.14; O 1.29 -0.87 -3.33; O -1.29 0.88 -3.33"}, "rearranged structure": {"energy_over_the_lowest_site_eV": -0.644, "nearest_neighbours_A": "1 O at 1.20, 2 Ru at 1.98", "height_over_the_clean_slab's_outermost_atom_A": 0.28, "most_displaced_atom_of_the_slab": "O, by 1.48 Å, with its neighbours 1 N at 1.20 Å", "adatom's_Bader_charge_e": -0.06, "adatom's_Hirshfeld_moment_muB_along_the_top_layer's": -0.01, "change_in_the_work_function_eV": 0.07, "atoms_around_the_adatom_A": "N 0.00 0.00 0.00; O 0.00 0.00 1.20; Ru -1.20 0.81 -1.35; Ru 1.20 -0.81 -1.35; O 0.00 0.00 -2.72; O -2.37 -0.77 -1.43; O 0.16 -2.49 -1.43; O -0.16 2.49 -1.43; O 2.37 0.78 -1.43; O -2.53 1.71 -0.31; O 2.53 -1.71 -0.31; Ru -1.78 -2.63 -1.61; Ru 1.79 2.64 -1.61; O -2.59 1.76 -2.70; O 2.59 -1.76 -2.70"}}, "clean_surface": {"work_function_eV": {"rev-vdW-DF2": 5.67, "r²SCAN+rVV10": 5.67, "RPBE": 5.34}, "top_layer's_d_band_centre_from_the_Fermi_level_eV": {"rev-vdW-DF2": {"Ru": -1.2}}, "largest_Hirshfeld_moment_of_an_atom_muB": {"rev-vdW-DF2": 0.47, "r²SCAN+rVV10": 1.47, "RPBE": 0.63}}, "free_atom": {"moment_muB": {"rev-vdW-DF2": 3.0, "r²SCAN+rVV10": 3.0, "RPBE": 3.0}}, "notes_on_the_results": {"doubts": ["The search in rev-vdW-DF2 ended with a site or path that DFT hadn't converged and that might change a barrier.", "The search met a structure in which the atom has gone beneath the surface, or displaced or reacted with its atoms, and which is 0.64 eV lower in rev-vdW-DF2. So any barriers are those of a metastable adatom, and the barrier to that structure, which wasn't calculated, may be lower."]}, "run_times": ["r²SCAN+rVV10 relaxation of a clean slab (108 atoms): 1,003 s on 16 vCPUs (AMD EPYC).", "rev-vdW-DF2 relaxation of a clean slab, 2 runs (108 atoms): 111 to 1,212 s each on 16 vCPUs (AMD EPYC).", "search for sites and paths on the learned potential PET-MAD-S v1.6.0 (109 atoms): 1,916 s on 8 vCPUs (AMD EPYC).", "rev-vdW-DF2 single points that steer the search in the DFT code, 9 runs (109 atoms): 189 to 410 s each on 16 vCPUs (AMD EPYC, AMD EPYC 9755, Intel Xeon, Intel Xeon 6975P-C).", "search for sites and paths on the learned potential PET-MAD-S v1.6.0, corrected to the DFT points so far, 14 runs (109 atoms): 3,114 to 11,080 s each on 8 vCPUs (AMD EPYC, Intel Xeon).", "rev-vdW-DF2 points that settle a minimum, and its search for lower states, in the DFT code, 4 runs (109 atoms): 476 to 2,749 s each on 16 vCPUs (AMD EPYC, Intel Xeon).", "rev-vdW-DF2 points that settle a saddle, and its search for lower states, in the DFT code, 10 runs (109 atoms): 397 to 4,705 s each on 16 vCPUs (AMD EPYC, Intel Xeon).", "rev-vdW-DF2 single points that steer the search in the DFT code, 3 runs (109 atoms): 13 to 19 s each on one H100.", "rev-vdW-DF2 points that settle a saddle, and its search for lower states, in the DFT code, 9 runs (109 atoms): 58 to 209 s each on one H100.", "rev-vdW-DF2 single point of a clean slab, with the search for lower states, in the DFT code (108 atoms): 572 s on 16 vCPUs (AMD EPYC).", "rev-vdW-DF2 states of a free atom in the DFT code (1 atoms): 34 s on 8 vCPUs (AMD EPYC).", "rev-vdW-DF2 single points for the adatom's vibrations in the DFT code, 2 runs (109 atoms): 44 to 50 s each on one H100.", "r²SCAN+rVV10 single point of a clean slab, with the search for lower states, in the DFT code (108 atoms): 760 s on 16 vCPUs (AMD EPYC).", "r²SCAN+rVV10 states of a free atom in the DFT code (1 atoms): 46 s on 8 vCPUs (AMD EPYC).", "r²SCAN+rVV10 points that settle a minimum, and its search for lower states, in the DFT code (109 atoms): 61 s on one H100.", "r²SCAN+rVV10 points that settle a saddle, and its search for lower states, in the DFT code, 2 runs (109 atoms): 100 to 122 s each on one H100.", "RPBE relaxation of a clean slab, 2 runs (108 atoms): 69 to 677 s each on 16 vCPUs (AMD EPYC, Intel Xeon).", "RPBE single point of a clean slab, with the search for lower states, in the DFT code (108 atoms): 372 s on 16 vCPUs (AMD EPYC).", "RPBE states of a free atom in the DFT code (1 atoms): 16 s on 8 vCPUs (AMD EPYC).", "RPBE points that settle a minimum, and its search for lower states, in the DFT code (109 atoms): 56 s on one H100.", "RPBE points that settle a saddle, and its search for lower states, in the DFT code, 2 runs (109 atoms): 72 to 115 s each on one H100."]}